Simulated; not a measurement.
{"formula": "BaSrIn2", "space_group": "Pmm2", "property": "electric field gradients and quadrupole couplings", "method": {"name": "r²SCAN", "program": "dft", "known_error": "In our tests on 74 crystals, 83 quadrupole couplings of various elements lay typically 10% from the measured ones, and within 25% four times in five, though small ones can be far off."}, "notes": ["The gradients are for atoms at rest. Vzz is the tensor's principal value of largest size. A coupling is the size of eQVzz/h, for the isotope's tabulated quadrupole moment Q (Stone, IAEA, INDC(NDS)-0833, 2021). A site's number counts its element's sites in the structure's order.", "Spin–orbit coupling is left out, which can move the gradients at and beside In. In our tests it moved some heavy elements' by next to nothing, and Bi's in Bi₂Se₃ by over half."], "caution": "Some of these results are doubtful; see the notes after them.", "values": {"sites": {"Ba": {"Vzz_1e21_V_per_m2": 2.08, "asymmetry": 0.37, "isotope": "137Ba", "quadrupole_coupling_size_MHz": 11.8, "highest_NQR_line_MHz": 6.05}, "Sr": {"Vzz_1e21_V_per_m2": -1.65, "asymmetry": 0.28, "isotope": "87Sr", "quadrupole_coupling_size_MHz": 12.2, "highest_NQR_line_MHz": 2.02}, "In1": {"Vzz_1e21_V_per_m2": -4.98, "asymmetry": 0.82, "Vzz_axis": "along c", "isotope": "115In", "quadrupole_coupling_size_MHz": 93.0, "highest_NQR_line_MHz": 14.6}, "In2": {"Vzz_1e21_V_per_m2": 3.28, "asymmetry": 0.89, "Vzz_axis": "along a", "isotope": "115In", "quadrupole_coupling_size_MHz": 61.2, "highest_NQR_line_MHz": 9.52}}}, "structure": {"cell": {"a": 4.143, "b": 5.55, "c": 6.149}, "sites": [["Ba", "1a", 0, 0, 0], ["Sr", "1b", 0, 0.5, 0.413], ["In", "1c", 0.5, 0, 0.5263], ["In", "1d", 0.5, 0.5, 0.8647]], "relaxed_in": "r²SCAN", "starting_structure": "a calculated one from the Alexandria database"}, "ground_state": {"method": "r²SCAN", "program": "dft", "energy_above_hull_meV_per_atom": 45, "magnetic_order": "none"}, "notes_on_the_results": {"notes": ["By Löwdin's projections, In1's p orbital along the axis of Vzz holds 0.74 electrons, and the two across it 0.69 each on average; In2's p orbital along the axis of Vzz holds 0.67 electrons, and the two across it 0.71 each on average. These counts move charge from anions to cations, so they compare only between sites with like neighbours, and to about 0.03 electron. In our tests an imbalance of under 0.2 electron followed the gradient poorly.", "At Ba and Sr, a coarser mesh of k-points may change the gradient by up to a quarter, or by 0.04 × 10²¹ V/m² where it is small.", "Where the asymmetry is near 1, Vzz's sign and axis say little.", "The remaining notes are on the crystal's structure and ground state.", "Another structure of this formula, one from Alexandria in space group P4/mmm, lies 16 meV per atom below the crystal."]}, "run_times": {"this_property": ["r²SCAN single point with electric field gradients, 2 runs (4 atoms): 23 s (2,772 k-points) and 28 s (6,916 k-points) on 16 vCPUs.", "r²SCAN single point (4 atoms, 1,512 k-points): 51 s on 4 vCPUs (Intel Xeon).", "Together these used 17 vCPU-minutes."]}}